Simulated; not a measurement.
{"formula": "Rb4Al2S5", "space_group": "Pna2_1", "property": "electric field gradients and quadrupole couplings", "method": {"name": "r²SCAN+rVV10", "program": "dft", "known_error": "In our tests on 74 crystals, 83 quadrupole couplings of various elements lay typically 10% from the measured ones, and within 25% four times in five, though small ones can be far off."}, "notes": ["The gradients are for atoms at rest. Vzz is the tensor's principal value of largest size. A coupling is the size of eQVzz/h, for the isotope's tabulated quadrupole moment Q (Stone, IAEA, INDC(NDS)-0833, 2021). A site's number counts its element's sites in the structure's order.", "The remaining notes are on the crystal's structure and ground state.", "The gap in r²SCAN+rVV10 is typically 20 to 30% too narrow, by our tests."], "caution": "Some of these results are doubtful; see the notes after them.", "structure": {"cell": {"a": 11.454, "b": 11.455, "c": 9.58}, "sites": [["Rb", "4a", 0.0177, 0.1087, 0], ["Rb", "4a", 0.0533, 0.5779, 0.4778], ["Rb", "4a", 0.2428, 0.3895, 0.739], ["Rb", "4a", 0.2462, 0.0751, 0.6318], ["Al", "4a", 0.0403, 0.7809, 0.9467], ["Al", "4a", 0.2502, 0.7368, 0.7646], ["S", "4a", 0.0081, 0.7467, 0.1702], ["S", "4a", 0.0887, 0.6245, 0.8143], ["S", "4a", 0.102, 0.1177, 0.3364], ["S", "4a", 0.2088, 0.8894, 0.908], ["S", "4a", 0.2366, 0.2869, 0.0437]], "relaxed_in": "r²SCAN+rVV10", "starting_structure": "a calculated one from the Materials Project"}, "values": {"sites": {"Rb1": {"Vzz_1e21_V_per_m2": -4.13, "asymmetry": 0.83, "isotope": "87Rb", "quadrupole_coupling_size_MHz": 13.3, "highest_NQR_line_MHz": 7.38}, "Rb2": {"Vzz_1e21_V_per_m2": -4.74, "asymmetry": 0.41, "isotope": "87Rb", "quadrupole_coupling_size_MHz": 15.3, "highest_NQR_line_MHz": 7.86}, "Rb3": {"Vzz_1e21_V_per_m2": 3.54, "asymmetry": 0.54, "isotope": "87Rb", "quadrupole_coupling_size_MHz": 11.4, "highest_NQR_line_MHz": 5.99}, "Rb4": {"Vzz_1e21_V_per_m2": -2.08, "asymmetry": 0.41, "isotope": "87Rb", "quadrupole_coupling_size_MHz": 6.72, "highest_NQR_line_MHz": 3.46}, "Al1": {"Vzz_1e21_V_per_m2": -1.92, "asymmetry": 0.69, "Vzz_axis": "towards a neighbouring S", "isotope": "27Al", "quadrupole_coupling_size_MHz": 6.81, "highest_NQR_line_MHz": 1.9}, "Al2": {"Vzz_1e21_V_per_m2": -1.89, "asymmetry": 0.74, "Vzz_axis": "towards a neighbouring S", "isotope": "27Al", "quadrupole_coupling_size_MHz": 6.71, "highest_NQR_line_MHz": 1.85}, "S1": {"Vzz_1e21_V_per_m2": 5.75, "asymmetry": 0.39, "isotope": "33S", "quadrupole_coupling_size_MHz": 9.66, "highest_NQR_line_MHz": 4.95}, "S2": {"Vzz_1e21_V_per_m2": -5.85, "asymmetry": 0.26, "isotope": "33S", "quadrupole_coupling_size_MHz": 9.82, "highest_NQR_line_MHz": 4.97}, "S3": {"Vzz_1e21_V_per_m2": -6.63, "asymmetry": 0.82, "isotope": "33S", "quadrupole_coupling_size_MHz": 11.1, "highest_NQR_line_MHz": 6.15}, "S4": {"Vzz_1e21_V_per_m2": -6.52, "asymmetry": 0.25, "isotope": "33S", "quadrupole_coupling_size_MHz": 10.9, "highest_NQR_line_MHz": 5.53}, "S5": {"Vzz_1e21_V_per_m2": 4.91, "asymmetry": 0.38, "isotope": "33S", "quadrupole_coupling_size_MHz": 8.24, "highest_NQR_line_MHz": 4.21}}}, "ground_state": {"method": "r²SCAN+rVV10", "program": "dft", "energy_above_hull_meV_per_atom": 0, "magnetic_order": "none"}, "notes_on_the_results": {"notes": ["By Löwdin's projections, Al1's p orbital along the axis of Vzz holds 0.58 electrons, and the two across it 0.55 each on average; Al2's p orbital along the axis of Vzz holds 0.59 electrons, and the two across it 0.55 each on average. These counts move charge from anions to cations, so they compare only between sites with like neighbours, and to about 0.03 electron. In our tests an imbalance of under 0.2 electron followed the gradient poorly.", "Where the asymmetry is near 1, Vzz's sign and axis say little."]}, "run_times": {"this_property": ["r²SCAN+rVV10 single point with electric field gradients (44 atoms, 36 k-points): 34 s on 16 vCPUs (AMD EPYC).", "r²SCAN+rVV10 single point (44 atoms, 36 k-points): 56 s on 16 vCPUs (AMD EPYC).", "Together these used 24 vCPU-minutes."]}}